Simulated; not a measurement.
{"film": "amorphous In–Ga–Zn oxide (In:Ga:Zn = 1:1:4)", "defect": "one H in an oxygen vacancy", "method": "Plane-wave PAW DFT in VASP 6.6.1, with the potentials In_d, Ga_d_GW, Zn, O and H, at 450 eV, in a periodic amorphous cell of about 72 metal atoms, made self-consistent at the one k-point (¼, ¼, ¼). Each run begins with a rough one in PBEsol, which in a charged cell gives a BRMIX warning, as it starts from neutral atoms. Every run is a single point at a structure that r²SCAN relaxed in our DFT code, in a cell that a learned potential had quenched. A defect's structure is a minimum from a search about one site. It needn't be the lowest there, nor its charge the stable one. The cell has one defect for about 100 O, and a uniform background cancels any charge. Its O are matched to the perfect film's by the least movement, which also names any vacant site, and a distance from the defect is from the nearest of that site and its H. r²SCAN and LAK are meta-GGAs, and HSE06 is a screened hybrid. A shift is a core electron's binding energy, as XPS sees it, less its element's mean in the perfect cell. An initial-state shift has no hole, and is that of the depth of r²SCAN's 1s level, for the metals too. A shift with the hole comes from the cost in total energy of taking an electron from one atom's O 1s, In 3d, Ga 2p or Zn 2p shell and out of the cell, while the valence electrons relax, without spin, and the atoms and the other core electrons are held. That cost less the 1s level's depth is set against its mean over eight O, or two atoms of that metal, drawn at random from the perfect cell, and the difference is added to the initial-state shift. A defect's cell is aligned with the perfect one on the levels of the half of the atoms that lie furthest from the defect. The atoms described are any hydroxyl's O, the nearest metal to any H on metal and, where electrons are trapped, the nearby metal or pair of metals whose spheres gain most s electrons in r²SCAN. Beside an H, those must also match the metals that hold the electrons in our DFT code. If that leaves no O or no metal, the most changed one is added, which is that within 4 Å whose 1s level the defect moves most, up or down. In, Ga and Zn count as bonded to O within 2.65, 2.35 and 2.5 Å, and to H within 2.45, 2.2 and 2.25, and H to O within 1.3.", "film's_making": "The film is modelled by 6 cubic, periodic and stoichiometric cells of 156 atoms, with no surface and no hydrogen of their own. A learned potential cooled each from a melt, at 10 K/ps from 1,900 to 700 K, at no pressure. 2 more of this film's cells were dropped for beginning to crystallise. r²SCAN relaxed the cells to zero pressure, though a cube keeps a shear stress of about 1 GPa, and aged them: it put a vacancy (neutral, and +2) or a proton at each O, or a hydride beside each metal atom, relaxed, undid that and relaxed again, and kept any form that was over 0.04 eV lower with no O–O or metal–metal bond. A wider search can still find lower ones. A sputtered or ALD film isn't made so, and its structure may differ.", "known_errors": "An initial-state shift can have the wrong sign beside a defect: in our first 450 or so defects, r²SCAN's hole added 0.4 to 1.0 eV at a hydroxyl, and took 0.3 to 1.0 eV from a metal with trapped electrons, 0.2 ± 0.1 from a hydride's metal and 0.1 ± 0.2 from an O beside a vacancy. Beside a charged defect that was alone, with no free carriers, the shifts would be roughly 0.2 eV higher for each positive charge and lower for each negative one, which can be 100% of them, and that isn't added. The few drawn atoms leave the zero of the shifts with a hole unsure by about 0.04 eV, or 8% of a shift of 0.5 eV. In five defects' cells, a cutoff of 600 eV or four k-points moved r²SCAN's shifts by at most 0.01 eV, or 2% of their mean size. Between gases, such shifts were within about 5% of those of PySCF with all electrons, though each metal had only two or three gases. No larger cell was tried, and no second code has repeated a film.", "lab_check": "Against hydroxyls' measured O 1s shifts in eight crystalline hydroxides and oxyhydroxides, r²SCAN's were 14% (0.16 eV) off on average, mostly too small, which passes our bar of 25%. LAK's and HSE06's were 12% off. In amorphous InGaZnO₄, ZnGa₂O₄ and ZnAl₂O₄, seven separations of O 1s from a metal's line, less the same in that metal's own oxide, were 92% (0.23 eV) off in r²SCAN, which misses that bar, though the sources themselves scatter by 0.1 to 0.3 eV. The shifts of metal–metal bonds in GaSe and InSe had the right sign and were 33% too small, but are too few for a test. No shift at a vacancy or a hydride was checked.", "series": "XPS shifts: single H atoms in oxygen vacancies in amorphous In–Ga–Zn oxide (In:Ga:Zn = 1:1:4)", "cell": {"name": "cell 5, site 97", "atoms_with_no_defect": "In12 Ga12 Zn48 O84", "side_Å": 12.55, "film's_density_g/cm³": 5.7}, "charge": "+1", "hydrogen_is": "H on metal", "metals_about_the_vacant_site_in_the_perfect_film": "GaZn2", "atoms_within_4_Å_of_the_defect_or_described_below,_by_their_numbers_in_this_cell,_xyz_in_Å": "the vacant site: 0.21 -0.15 0.29; H 155: 0.00 0.00 0.00; Ga 17: 0.95 1.22 -0.57; Zn 41: -1.47 -0.67 -0.81; O 130: 0.57 2.71 0.48; O 74: 0.31 1.70 -2.21; Zn 71: 2.36 -1.37 1.63; O 148: -0.59 -2.12 -1.80; O 152: 2.75 0.88 -0.65; O 84: 2.28 0.69 2.18; O 83: 2.33 -2.36 0.04; Zn 48: -1.33 2.54 1.20; O 144: -2.51 0.65 -1.85; O 139: -2.75 -1.68 0.28; O 113: -2.64 1.16 1.53; Zn 49: 1.43 -2.45 -1.70; Zn 56: 1.24 2.35 2.34; Zn 52: -1.52 0.56 3.40; O 118: -2.10 -1.33 2.89; Zn 58: -1.59 2.35 -2.38; O 136: -0.51 2.20 3.07; Ga 22: 3.74 0.83 0.92; O 121: -2.05 3.08 -0.53; Zn 38: -3.46 1.65 -0.37; Zn 54: -1.95 -3.03 1.85", "atoms": [{"line": "O 1s of atom 84", "is": "the most changed O within 4 Å", "neighbours_(and_how_many_O_each_metal_has)": "Ga at 1.94 Å (4 O), Zn at 1.97 Å (4 O), Zn at 2.06 Å (4 O), Zn at 2.13 Å (4 O)", "from_the_defect_Å": 2.93, "in_the_perfect_film": "Ga at 1.89 Å (4 O), Zn at 1.95 Å (4 O), Zn at 2.12 Å (5 O), Zn at 2.17 Å (4 O)", "moved_from_there_Å": 0.11, "initial-state_shift_in_r²SCAN_eV": 0.54, "of_which_the_change_from_the_perfect_film_eV": 0.41, "shift_with_the_hole_eV": {"r²SCAN": 0.37, "LAK": 0.36, "HSE06": 0.42}}, {"line": "Ga 2p of atom 17", "is": "the nearest metal to an H on metal", "neighbours": "O at 1.83, 1.84 and 1.86 Å; H at 1.65 Å; nearest metal Zn at 3.08 Å", "from_the_defect_Å": 1.65, "in_the_perfect_film": "O at 1.83, 1.84, 1.84 and 1.87 Å; nearest metal Zn at 3.07 Å", "moved_from_there_Å": 0.14, "initial-state_shift_in_r²SCAN_eV": 0.81, "of_which_the_change_from_the_perfect_film_eV": 0.64, "shift_with_the_hole_eV": {"r²SCAN": 0.61, "LAK": 0.63, "HSE06": 0.65}}], "other_atoms_within_4_Å": {"columns": "the atom (and its neighbours), its distance from the defect in Å, its initial-state shift in r²SCAN, and the change in that from the perfect film, in eV", "rows": ["Zn 41 (3 O and 1 H, was 4 O) 1.81 0.81 0.90", "O 130 (InGaZn2) 2.81 0.55 0.15", "O 74 (Ga2Zn) 2.81 0.40 0.06", "Zn 71 (4 O) 2.81 0.61 0.49", "O 148 (InZn3) 2.84 0.50 0.22", "O 152 (Ga2Zn) 2.91 0.48 0.20", "O 83 (In2Zn2) 3.08 0.16 0.11", "Zn 48 (4 O) 3.11 0.30 0.10", "O 144 (Zn4) 3.18 0.24 0.16", "O 139 (InGaZn2) 3.24 0.38 0.09", "O 113 (InZn3) 3.26 -0.52 0.08", "Zn 49 (4 O) 3.28 0.24 0.02", "Zn 56 (4 O) 3.40 0.06 0.08", "Zn 52 (5 O) 3.63 0.15 0.03", "O 118 (InGaZn2) 3.67 -0.03 0.06", "Zn 58 (4 O) 3.70 0.03 0.03", "O 136 (Zn4) 3.71 0.27 0.06", "Ga 22 (4 O) 3.72 0.50 0.33", "O 121 (Zn4) 3.74 -0.43 0.04", "Zn 38 (5 O) 3.85 -0.20 0.03", "Zn 54 (5 O) 3.92 0.18 0.05"]}, "initial-state_shifts_in_r²SCAN_of_the_cell's_83_O": {"mean_change_from_the_perfect_film_of_the_12_within_4_Å_eV": 0.14, "greatest_eV": {"here": 0.84, "at_the_same_sites_in_the_perfect_film": 0.85}, "number_over_+0.8_eV": {"here": 1, "at_the_same_sites_in_the_perfect_film": 1}}, "rough_addition_to_the_shifts_beside_the_defect_if_it_were_alone,_with_no_background_or_free_carriers,_as_a_point_charge_in_the_film's_calculated_static_permittivity_eV": 0.22, "mean_seconds_for_one_hole_on_16_vCPUs,_with_the_last_two_starting_from_r²SCAN's_orbitals": {"the start in PBEsol": 227, "r²SCAN": 388, "LAK": 434, "HSE06": 2694}, "run_times": ["r²SCAN ground state, with core levels and field gradients, in VASP, 2 runs (156 atoms): 592 to 602 s each on 16 vCPUs (AMD EPYC).", "single points with a core hole in r²SCAN, then LAK, then HSE06, in VASP, 2 runs (156 atoms): 3,078 to 4,409 s each on 16 vCPUs (AMD EPYC, Intel Xeon).", "LAK ground state, with core levels and field gradients, in VASP (156 atoms): 689 s on 16 vCPUs (Intel Xeon).", "HSE06 ground state, with core levels and field gradients, in VASP (156 atoms): 2,826 s on 16 vCPUs (AMD EPYC)."]}